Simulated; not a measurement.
{"formula": "C9H4FeN2O4", "space_group": "P2_1/c", "property": "band gap", "method": {"name": "HSE06, without phonons or spin–orbit coupling", "program": "dft", "known_error": "In our tests on 44 magnetic insulators of 3d metals, HSE06 missed the measured gap, mostly an edge of absorption, by 0.7 eV on average, and was usually too wide."}, "notes": ["Excitations within a partly filled d shell can absorb light far below this gap.", "Coordinates of k are in the reciprocal axes of the conventional cell.", "The remaining notes are on the crystal's structure and ground state.", "r²SCAN+rVV10 can choose the wrong magnetic order, or give one to a crystal that really has none."], "values": {"band_gap_eV": 3.16, "gap_type": "indirect", "valence_top_at": "zone-boundary point k = (0.5, 0, 0)", "conduction_bottom_at": "zone-boundary point k = (0.5, 0.5, 0)", "least_direct_gap_eV": 3.2, "least_direct_gap_at": "zone-boundary point k = (0.5, 0.5, 0)"}, "structure": {"cell": {"a": 9.969, "b": 5.958, "c": 15.382, "beta": 121.98}, "sites": [["Fe", "4e", 0.0743, 0.2196, 0.3287], ["C", "4e", 0.1359, 0.5979, 0.4716], ["C", "4e", 0.1861, 0.0605, 0.7029], ["C", "4e", 0.2514, 0.6292, 0.8068], ["C", "4e", 0.3486, 0.0054, 0.79], ["C", "4e", 0.354, 0.0898, 0.0413], ["C", "4e", 0.378, 0.6984, 0.3444], ["C", "4e", 0.3839, 0.61, 0.5979], ["C", "4e", 0.4684, 0.1605, 0.8169], ["C", "4e", 0.4732, 0.2472, 0.0711], ["O", "4e", 0.0729, 0.0651, 0.7228], ["O", "4e", 0.1414, 0.6308, 0.713], ["O", "4e", 0.1618, 0.1034, 0.6175], ["O", "4e", 0.261, 0.0138, 0.3706], ["N", "4e", 0.1965, 0.0915, 0.9618], ["N", "4e", 0.2429, 0.7237, 0.5507], ["H", "4e", 0.0145, 0.6501, 0.4228], ["H", "4e", 0.2194, 0.6257, 0.0726], ["H", "4e", 0.4458, 0.1848, 0.2741], ["H", "4e", 0.45, 0.0951, 0.5309]], "relaxed_in": "r²SCAN+rVV10", "starting_structure": "a measured one from the Crystallography Open Database"}, "ground_state": {"method": "r²SCAN+rVV10", "program": "dft", "energy_above_hull_meV_per_atom": 190, "band_gap_eV": 1.08, "magnetic_order": "antiferromagnetic"}, "run_times": {"this_property": ["HSE06 single point with band energies (80 atoms, 12 k-points, bands at 6 k-points, spin-polarised): 2.8 min on 32 vCPUs (AMD EPYC)."]}}